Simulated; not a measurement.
{"formula": "MgMn2B6", "space_group": "Immm", "property": "relaxed structure and formation energy", "method": {"name": "r²SCAN", "program": "dft", "known_error": "On magnetic metals in our tests, it missed measured formation enthalpies by 0.08 eV per atom and volumes by 2% on average. Its competing phases and elements may have used any of our builds. Put on one zero, their energies agreed within 0.13 meV per atom in nine of ten, but about one magnetic run in fifty ended in another state."}, "notes": ["A learned potential took the relaxation's first steps, and DFT finished it. No distortion of lower symmetry was looked for, except any that an order of spins or orbitals brings, so the crystal may be unstable against one.", "The hull is built from a list of measured and predicted phases of these elements, in the same method. Most of those were relaxed by a learned potential and then loosely by DFT, which in a few left the potential's cell as it was.", "In our tests the cohesive energies of 22 transition metals missed by 0.4 eV per atom on average, and a compound carries its elements' errors in proportion.", "The states at the Fermi level are averaged over about 0.1 eV.", "A label such as B1 counts that element's sites, in the structure's order.", "Our list of phases has no other structure of this formula, so none was compared.", "r²SCAN can give a metal moments that are too large, or that the real one lacks, and can choose the wrong order."], "structure": {"cell": {"a": 2.998, "b": 6.515, "c": 8.163}, "sites": [["Mg", "2a", 0, 0, 0], ["Mn", "4j", 0.5, 0, 0.3404], ["B", "4h", 0, 0.14, 0.5], ["B", "8l", 0, 0.2367, 0.3047]], "relaxed_in": "r²SCAN", "before_relaxation": {"source": "a calculated one from the Alexandria database", "space_group": "Immm", "cell": {"a": 2.916, "b": 6.535, "c": 8.141}, "sites": [["Mg", "2a", 0, 0, 0], ["Mn", "4j", 0.5, 0, 0.3359], ["B", "4h", 0, 0.1381, 0.5], ["B", "8l", 0, 0.2429, 0.3091]]}}, "values": {"formation_energy_eV_per_atom": -0.242, "energy_above_hull_meV_per_atom": 71, "cohesive_energy_eV_per_atom": 5.28, "band_gap_eV": 0.0, "states_at_fermi_level_per_eV_per_atom": 0.29, "unenhanced_sommerfeld_coefficient_mJ_per_K2_per_mol_of_atoms": 0.68, "density_g_per_cm3": 4.15, "volume_Å3_per_atom": 8.86, "magnetic_order": "antiferromagnetic", "kind_of_order_is_decided_in_this_method": true, "net_moment_μB_per_formula_unit": 0.0, "dimensions_of_bonding": 3, "is_polar": false, "nearest_neighbours_Å": {"B–B": 1.71, "Mn–B": 2.08, "Mg–B": 2.78}, "neighbours": {"Mg": "16 B (12 at 2.78 and 4 at 2.93 Å), 2 Mg at 3.00 Å and 4 Mn at 3.16 Å", "Mn": "10 B (2 at 2.08, 4 at 2.17 and 4 at 2.19 Å), 3 Mn (1 at 2.61 and 2 at 3.00 Å) and 2 Mg at 3.16 Å", "B1": "3 B (2 at 1.71 and 1 at 1.82 Å), 4 Mn at 2.19 Å and 2 Mg at 2.78 Å", "B2": "3 B (1 at 1.71 and 2 at 1.75 Å), 3 Mn (1 at 2.08 and 2 at 2.17 Å) and 3 Mg (2 at 2.78 and 1 at 2.93 Å)"}, "lowest_mixture_of_other_formulas": [{"formula": "MgMnB4", "space_group": "Pbam", "share_of_atoms": 0.5, "formation_energy_eV_per_atom": -0.295, "structure_is_from": "OQMD"}, {"formula": "MnB", "space_group": "Pnma", "share_of_atoms": 0.278, "formation_energy_eV_per_atom": -0.468, "structure_is_from": "the Materials Project"}, {"formula": "MgB7", "space_group": "Imma", "share_of_atoms": 0.222, "formation_energy_eV_per_atom": -0.16, "structure_is_from": "the Materials Project"}], "energy_above_that_mixture_meV_per_atom": 71}, "notes_on_the_results": {"notes": ["The formation energy is relative to hcp Mg, antiferromagnetic δ-Mn (lower in r²SCAN than its usual form) and α-rhombohedral B.", "Its electrons could fill whole bands, but these overlap the next by at least 1.16 eV."]}, "run_times": {"relaxation_and_ground_state": ["The learned potential PET-OMat, first guess at the structure, which DFT may not use (9 atoms): 9 s on 4 vCPUs (AMD EPYC).", "r²SCAN single point, 9 runs (9 atoms): from 6 s (640 k-points, light settings) to 16 s (540 k-points, spin-polarised, light settings) on 4 vCPUs (AMD EPYC), summing to 1.8 min.", "r²SCAN single point, 13 runs (spin-polarised): from 6 s (18 atoms, 288 k-points, light settings) to 13 s (18 atoms, 560 k-points) on 16 vCPUs, summing to 2.0 min.", "r²SCAN relaxation, 3 runs (spin-polarised): from 11 s (18 atoms, 240 k-points, 5 steps) to 17 s (18 atoms, 294 k-points, 7 steps) on 16 vCPUs (AMD EPYC), summing to 42 s.", "r²SCAN single point with band energies (18 atoms, 560 k-points, bands at 254 k-points, spin-polarised): 18 s on 16 vCPUs (AMD EPYC).", "Together these used 56 vCPU-minutes."]}}